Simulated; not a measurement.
{"formula": "MgHf2Zn6", "space_group": "P6/mmm", "property": "orbital make-up of the electronic states", "method": {"name": "r²SCAN, with Löwdin's projections of the states", "program": "our DFT code", "known_error": "In our tests on 61 crystals, our DFT code and VASP agreed within 0.05 eV on a centre and 1 point on a share nine times in ten, but another choice of orbitals often changes a share by 10 to 60% of itself, and typically moves a centre by 0.1 eV, or by 0.3 for an early metal's d and 0.7 for a metal's p."}, "notes": ["Our DFT code projects the states on free atoms' orbitals, made orthogonal by Löwdin's method, and our own script averages over energy, so counts and shares are approximate.", "A shell's centre is the mean energy of the middle 80% of its filled states, over all its element's atoms, and its marks are the means around their 10% and 90% points. Its count includes its share of the bonds, so a formally empty shell has one too.", "In our tests against measurement (in arXiv:1505.05245 and arXiv:2007.11150), r²SCAN put the d states of Zn and Cd 1.6 to 3.2 eV too high.", "Energies are from the Fermi level, and states are counted down to −17 eV. A shell may have gaps between its marks, so its centre is a mean and needn't be a level. Weight in a distant band can pull a mark far out, and the centre too.", "Densities of states are of both spins, and are converged to about 5%, except beside narrow peaks and in dips. Those at the Fermi level are averaged over about 0.1 eV, so beside a steep edge they take in its tail.", "The rest of the states lies in shells that aren't named, such as most elements' outer s, or in no orbital, as between the atoms. Most metals' empty p shells aren't projected on, so their neighbours' counts and shares take in part of that weight.", "These states are calculated without spin–orbit coupling, which would split Hf 5d."], "caution": "The crystal's structure or ground state is in some doubt; see the notes after the results.", "values": {"filled_shells": {"Hf 5d": {"electrons_per_atom": 3.8, "centre_eV": -2.03, "lower_mark_eV": -6.0, "upper_mark_eV": -0.3}, "Zn 3d": {"electrons_per_atom": 9.9, "centre_eV": -7.49, "lower_mark_eV": -8.0, "upper_mark_eV": -7.0}}, "states_at_the_fermi_level_per_eV_per_atom": 0.34, "mean_states_per_eV_per_atom_in_ranges_from_the_fermi_level": {"−1.5 to 0 eV": 0.49, "−0.3 to 0 eV": 0.46, "0 to 0.3 eV": 0.36, "0 to 1.5 eV": 0.35}, "shares_at_the_fermi_level_percent": {"Hf 5d": 59, "Zn 3d": 2, "the rest": 38}, "states_at_the_fermi_level_per_eV_per_atom_of_its_element": {"Hf 5d": 0.92, "Zn 3d": 0.013}}, "structure": {"cell": {"a": 7.464, "c": 3.08}, "sites": [["Mg", "1a", 0, 0, 0], ["Hf", "2c", "1/3", "2/3", 0], ["Zn", "6k", 0.3346, 0, 0.5]], "relaxed_in": "r²SCAN", "starting_structure": "a calculated one from the Alexandria database"}, "ground_state": {"method": "r²SCAN", "program": "our DFT code", "energy_above_hull_meV_per_atom": 37, "magnetic_order": "antiferromagnetic", "kind_of_order_is_decided_in_this_method": false}, "notes_on_the_results": {"notes": ["Within 1.5 eV of the Fermi level the density of states, per eV and atom and averaged over about 0.1 eV, is highest (0.59) at −0.50 eV. It stays above half of that from −2.28 to +1.43 eV, which reaches beyond those 1.5 eV. Within 1.5 eV of the Fermi level it is lowest (0.26) at the upper end of that range.", "The remaining notes are on the crystal's structure and ground state.", "The magnetic order is undecided, since the lowest states are too close to rank with confidence. Only some starts reach its moments, and DFT often gives such a metal moments that the real one lacks, so this one's may not be real."]}, "run_times": {"this_property": ["Our DFT code, r²SCAN single point with density of states, 2 runs (9 atoms, 432 k-points, 2,100-point k-mesh for the density of states, spin-polarised): 69 to 73 s each on 16 vCPUs (AMD EPYC)."]}}